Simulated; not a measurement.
{"formula": "ZnH2C4O4", "space_group": "C2/c", "property": "Seebeck coefficient against doping and temperature", "of": {"carriers": "holes"}, "method": {"name": "Boltzmann equation at a constant relaxation time, on r²SCAN's bands with spin–orbit coupling", "program": "The DFT code and BoltzTraP2 26.3.1", "known_error": "In our only tests with gaps over 1 eV in r²SCAN, on three oxides and TiCoSb, whose gaps reach 2.2 eV, it fell short of all 14 measured coefficients, typically by a third. Our checks add no k-points between the lines that a note describes, so a value can occasionally be off by several times what they show, above all where many bands cross near an edge, as in a supercell."}, "notes": ["Each mass is that of one parabolic band with as many holes and the same conductivity or Seebeck coefficient.", "The values without an axis are for grains of all orientations side by side. In so low a symmetry the axes are the conductivity's principal ones, which are found anew at each doping and temperature.", "While one sign of carrier conducts, the coefficient depends on how the relaxation time changes with energy, and not on its length. The second set of values has scattering in proportion to the density of states, which in doped crystals missed measurements by more, nearly always falling short, and sometimes had the wrong sign.", "Doping only moves the Fermi level in the static crystal's bands, which is crude at 10²¹ per cm³. Phonon drag and polarons are left out, and whether the crystal can be so doped or so heated isn't calculated.", "The remaining notes are on the crystal's structure and ground state.", "The gap in r²SCAN is typically 20 to 30% too narrow, by our tests."], "caution": "Some of these results are doubtful; see the notes after them.", "values": {"net_doping_per_cm3": [1e+18, 1e+19, 1e+20, 1e+21], "seebeck_coefficient_microvolt_per_K": {"300 K": [794, 595, 397, 200], "600 K": [851, 653, 455, 256], "900 K": [885, 686, 488, 290]}, "seebeck_coefficient_with_scattering_by_density_of_states_microvolt_per_K": {"300 K": [775, 577, 379, 188], "600 K": [844, 645, 447, 250], "900 K": [883, 685, 486, 289]}, "seebeck_coefficient_by_axis_microvolt_per_K": {"best conducting": {"300 K": [789, 590, 392, 197], "600 K": [856, 657, 459, 262], "900 K": [null, null, null, null]}, "second": {"300 K": [802, 604, 405, 206], "600 K": [852, 654, 456, 257], "900 K": [885, 686, 488, 290]}, "third": {"300 K": [788, 590, 391, 194], "600 K": [840, 641, 443, 244], "900 K": [876, 677, 479, 281]}}, "conductivity_over_relaxation_time_1e18_per_ohm_m_s": {"300 K": [0.0027, 0.027, 0.27, 2.5], "600 K": [0.0019, 0.019, 0.19, 1.8], "900 K": [0.0015, 0.015, 0.15, 1.5]}, "conductivity_over_relaxation_time_by_axis_1e18_per_ohm_m_s": {"best conducting": {"300 K": [0.0034, 0.034, 0.33, 3.0], "600 K": [0.0024, 0.024, 0.24, 2.3], "900 K": [null, null, null, null]}, "second": {"300 K": [0.003, 0.03, 0.3, 2.8], "600 K": [0.0022, 0.022, 0.22, 2.1], "900 K": [0.0018, 0.018, 0.18, 1.7]}, "third": {"300 K": [0.0017, 0.017, 0.17, 1.6], "600 K": [0.0011, 0.011, 0.11, 1.1], "900 K": [0.00085, 0.0085, 0.085, 0.82]}}, "fermi_level_below_the_valence_band_top_eV": {"300 K": [-0.19, -0.13, -0.07, 0.0], "600 K": [-0.42, -0.3, -0.18, -0.06], "900 K": [-0.67, -0.49, -0.31, -0.13]}, "conductivity_mass_in_electron_masses": {"300 K": [11, 11, 11, 11], "600 K": [15, 15, 15, 15], "900 K": [18, 18, 18, 19]}, "seebeck_mass_in_electron_masses": {"300 K": [10, 10, 10, 9.6], "600 K": [8.0, 8.0, 8.0, 7.7], "900 K": [6.9, 6.9, 6.9, 6.7]}, "highest_power_factor_over_relaxation_time_1e10_W_per_m_K2_s": {"300 K": 9.9, "600 K": 12, "900 K": 12}, "doping_at_that_power_factor_per_cm3": {"300 K": 1e+21, "600 K": 1e+21, "900 K": 1e+21}, "seebeck_coefficient_at_that_power_factor_microvolt_per_K": {"300 K": 200, "600 K": 256, "900 K": 290}, "gap_of_these_bands_eV": 3.48}, "structure": {"cell": {"a": 8.241, "b": 5.296, "c": 11.351, "beta": 104.6}, "sites": [["Zn", "4e", 0, 0.1531, 0.25], ["H", "8f", 0.0827, 0.3042, 0.031], ["C", "8f", 0.2007, 0.2109, 0.0348], ["C", "8f", 0.2486, 0.0019, 0.6216], ["O", "8f", 0.1193, 0.3775, 0.3791], ["O", "8f", 0.1569, 0.0577, 0.6922]], "relaxed_in": "r²SCAN", "starting_structure": "a measured one from the Crystallography Open Database"}, "ground_state": {"method": "r²SCAN", "program": "dft", "energy_above_hull_meV_per_atom": 189, "magnetic_order": "none"}, "notes_on_the_results": {"notes": ["The holes are so heavy that they may hop rather than move in bands, which the calculation assumes.", "The bands have a gap of 3.48 eV, against a gap of 3.48 eV without spin–orbit coupling.", "Within 0.3 eV of their top, the valence bands have maxima at the zone-boundary point k = (0.5, 0.5, 0) (2 valleys), at the zone-boundary point k = (1, 0, 0) (one valley), at the zone-boundary point k = (1, 0, −0.5) (one valley, 0.05 eV lower), at the zone-boundary point k = (1, 0, 0) (one valley, 0.13 eV lower) and further off at other points. Here k is in the reciprocal axes of the conventional cell. Valleys with a barrier of under 15 meV between them count as one. Where two bands cross, the interpolation can make the crossing look like a valley.", "The sums count the calculated bands' states within 1.2 eV of the band edges, with BoltzTraP2's limit on the Fermi function's argument (fd._FD_XMAX) set to 60. For the second set, our script finds the mean squared velocity at each energy in bins of 0.005 meV, on up to eight randomly shifted k-meshes.", "BoltzTraP2 interpolated the bands from 303 k-points that symmetry leaves distinct, and misses further points near the edges by about 2 meV. The crystal's lattice planes lie up to 11.0 Å apart, so each k-point near a band edge was put on a line of 12 across the zone, at right angles to those planes. As a check, the sums were repeated with lines of half as many, and with a Fourier series that is smoother from one line to the next, each time with other random shifts. That changes the given tables of Seebeck coefficients and conductivities by 5% or less, with a coefficient's size taken as at least 86 μV/K and at most 500. Any that it changes by over 5%, or doesn't give, is null, as is an axis's coefficient wherever its conductivity is. So is any mass or power factor that rests on one, or itself changes by over 10%, or whose best doping isn't settled.", "The highest power factor is sought among the dopings of 10¹⁷ to 10²¹ per cm³ that give the coefficient the carriers' own sign, and leave the Fermi level within 0.5 eV of the gap. At 300, 600 and 900 K it is still rising at one of those limits."]}, "run_times": {"this_property": ["r²SCAN+SOC single point with band energies, 2 runs (22 atoms, 36 k-points): 16 s (bands at 53 k-points) and 22 s (bands at 64 k-points) on 16 vCPUs (AMD EPYC).", "r²SCAN+SOC single point with band energies (22 atoms, 36 k-points, bands at 228 k-points): 1.9 min on 16 vCPUs (Intel Xeon).", "BoltzTraP2, band interpolation and Boltzmann transport, 3 runs (22 atoms, 13 bands): from 19 s (156 irreducible k-points) to 23 s (303 irreducible k-points) on 4 vCPUs (Intel Xeon), summing to 62 s.", "BoltzTraP2, band interpolation and search for valleys (22 atoms, 13 bands, 81 irreducible k-points): 2 s on 4 vCPUs (Intel Xeon).", "Together these used 45 vCPU-minutes."]}}